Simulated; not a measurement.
{"material": "Hf0.75Zr0.25O2 with Sc on 6.25% of the cation sites and compensating vacancies on 1.56% of the O sites, stress-free", "wanted": "its permittivity, stiffness and piezoelectric constants", "series": ["Fluorite oxides with 2 Sc on cation sites and 1 anion vacancy, in a cell of 32 formula units, stress-free: the host changes", "Hf0.75Zr0.25O2 with 2 X on cation sites and 1 anion vacancy, in a cell of 32 formula units, stress-free: the element X changes", "Hf0.75Zr0.25O2 with 2n Sc on cation sites and n anion vacancies, in a cell of 32 formula units, stress-free: the number n changes"], "method": "Plane-wave PAW DFT in our DFT code, at 0 K, in a neutral periodic cell of 32 formula units, Hf23Zr7Sc2O63, with a smooth cutoff centred at 570 eV (510 in HSE06). Structures were searched with the learned potential PET-MAD, and relaxed on the forces of r²SCAN+rVV10. The cations are in one fixed quasi-random arrangement. Vacancies and guest anions are on the lowest sites that a search of each stress-free phase found. The search for the tetragonal phase leans against forms in which Hf and Zr lose their eighth bond, so such a form can lie lower. The cell's edges are relaxed and its angles held, but for the monoclinic one. Values in r²SCAN, PBEsol, LDA and HSE06 are each relaxed again in that functional, on its own lattice. Gaps are between the last filled and the first empty level on four k-points that include Γ, after a search for lower electronic states. Optical permittivities and Born charges are by perturbation theory, on k-points that our DFT code refines. The ions' harmonic response, the stiffness and the Berry phases are by finite differences on the k-point (¼, ¼, ¼), and in HSE06 on those four points.", "definitions": "Permittivities are relative and at fixed strain, stiffnesses are at fixed field, and piezoelectric constants are the proper ones. All are those of one domain, with no part from moving walls, hopping defects or a change of phase. Axes 1, 2 and 3 are x, y and z, which lie along or near each cell's a, b and c. In the polar phase a is the long axis, and c points along the polarisation as counted from the fluorite structure. The tetragonal phase has a cell like the fluorite's, and its fourfold axis is that of its largest shift, which is usually a. d33f is along c, with the plane across it clamped. A mean is a third of the trace. The effective polar frequency is that at which one vibration with all the Born charges' strength would give the ions' part of the permittivity. The shifts are means along axis 3, for a field or a strain along it, and linearity is tested only there. Coordinations are Hoppe's effective ones.", "known_errors": ["Mean errors of r²SCAN+rVV10 against measurements at room temperature, with marks that were set beforehand: monoclinic and polar fluorites' static permittivity, 17% on 4 values (mark 25%); bulk yttria-stabilised zirconia's static permittivity, 21% on 4 values (mark 20%) and 44% on 1 change with doping, which misses; doped tetragonal and cubic films' static permittivity, 41% on 6 values (mark 25%), which misses; yttria-stabilised zirconia's optical permittivity, 9% on 1 value (mark 10%).", "For HfO2 and its alloys alone, the sizes were off by these amounts: static permittivity −31 to +145% (8 values).", "For ZrO2 and its alloys alone, the sizes were off by these amounts: static permittivity −11 to +27% (6 values); optical permittivity +9% (1 value).", "Laboratories differ by up to about half on these permittivities. Stiffnesses, piezoelectric constants, strained films and uncompensated vacancies weren't checked against measurements.", "Against denser k-meshes, in one or two doped cells, the semilocal permittivities, stiffnesses and e33 moved by 0.2% at most, and the shears' e by under 2%, but the one k-point splits tetragonal HfO2's two equal principal values by up to 6%.", "In 16 polar cells VASP, along our DFT code's patterns of shifts, differed on average by 2.9% in the ions' part of ε33, 3.7% in e33 and 0.6% in C33.", "In 3 doped hafnias, the standard deviation between two or three quasi-random arrangements was 0 to 2% in the monoclinic phase's mean static permittivity, 1 to 5% in the polar one's, 18 to 39% in the tetragonal one's and 7 to 43% in e33.", "In 5 doped zirconias, the standard deviation between two or three quasi-random arrangements was 0 to 1% in the monoclinic phase's mean static permittivity, 1 to 10% in the polar one's, 2 to 7% in the tetragonal one's and 3 to 32% in e33."], "doubts": ["Some of these results are doubtful; see the notes after them."], "phases": {"polar orthorhombic (Pca2₁)": {"mean_static_permittivity": {"r²SCAN+rVV10": 21.7, "r²SCAN": 22.3, "PBEsol": 23.0, "LDA": 21.7, "HSE06": 21.5}, "static_permittivity_11_22_33": {"r²SCAN+rVV10": [19.1, 22.9, 22.9], "r²SCAN": [19.6, 23.8, 23.6], "PBEsol": [20.4, 24.8, 23.9], "LDA": [19.3, 23.4, 22.5], "HSE06": [18.8, 22.7, 22.9]}, "mean_optical_permittivity": {"r²SCAN+rVV10": 4.77, "r²SCAN": 4.74, "PBEsol": 5.18, "LDA": 5.19, "HSE06": 4.44}, "e33_C_per_m2": {"r²SCAN+rVV10": -1.28, "r²SCAN": -1.15, "PBEsol": -1.22, "LDA": -1.37, "HSE06": -1.15}, "e31_C_per_m2": {"r²SCAN+rVV10": -1.33, "r²SCAN": -1.58, "PBEsol": -1.31, "LDA": -1.01, "HSE06": -1.63}, "e32_C_per_m2": {"r²SCAN+rVV10": -1.41, "r²SCAN": -1.41, "PBEsol": -1.37, "LDA": -1.33, "HSE06": -1.36}, "e15_C_per_m2": {"r²SCAN+rVV10": -0.19, "r²SCAN": -0.25, "PBEsol": -0.2, "LDA": -0.13, "HSE06": -0.26}, "e24_C_per_m2": {"r²SCAN+rVV10": 0.64, "r²SCAN": 0.63, "PBEsol": 0.68, "LDA": 0.71, "HSE06": 0.55}, "d33_pm_per_V": {"r²SCAN+rVV10": -1.9, "r²SCAN": -1.4, "PBEsol": -1.8, "LDA": -2.4, "HSE06": -1.4}, "d31_pm_per_V": {"r²SCAN+rVV10": -2.0, "r²SCAN": -3.1, "PBEsol": -2.1, "LDA": -0.8, "HSE06": -3.4}, "d32_pm_per_V": {"r²SCAN+rVV10": -2.1, "r²SCAN": -2.0, "PBEsol": -2.2, "LDA": -2.1, "HSE06": -1.7}, "d15_pm_per_V": {"r²SCAN+rVV10": -2.2, "r²SCAN": -2.9, "PBEsol": -2.3, "LDA": -1.4, "HSE06": -3.2}, "d24_pm_per_V": {"r²SCAN+rVV10": 7.2, "r²SCAN": 7.2, "PBEsol": 8.2, "LDA": 8.2, "HSE06": 6.1}, "d33f_pm_per_V": {"r²SCAN+rVV10": -3.21, "r²SCAN": -2.87, "PBEsol": -3.2, "LDA": -3.45, "HSE06": -2.82}, "C11_C22_C33_GPa": {"r²SCAN+rVV10": [390, 400, 399], "r²SCAN": [369, 398, 400], "PBEsol": [373, 382, 382], "LDA": [409, 402, 397], "HSE06": [364, 406, 408]}, "C23_C13_C12_GPa": {"r²SCAN+rVV10": [132, 118, 153], "r²SCAN": [130, 110, 143], "PBEsol": [129, 117, 148], "LDA": [138, 134, 167], "HSE06": [131, 106, 140]}, "C44_C55_C66_GPa": {"r²SCAN+rVV10": [89, 89, 126], "r²SCAN": [87, 84, 121], "PBEsol": [82, 83, 119], "LDA": [87, 92, 128], "HSE06": [90, 82, 121]}, "Hill_bulk_and_shear_moduli_GPa": {"r²SCAN+rVV10": [222, 111], "r²SCAN": [215, 109], "PBEsol": [214, 104], "LDA": [231, 111], "HSE06": [214, 110]}, "gap_eV": {"r²SCAN+rVV10": 3.92, "r²SCAN": 4.01, "PBEsol": 3.54, "LDA": 3.49, "HSE06": 5.15}, "lattice_constants_A": {"r²SCAN+rVV10": [5.232, 5.029, 5.064], "r²SCAN": [5.248, 5.039, 5.079], "PBEsol": [5.227, 5.025, 5.06], "LDA": [5.18, 4.986, 5.016], "HSE06": [5.242, 5.04, 5.077]}, "what_explains_them_in_r²SCAN+rVV10": {"volume_per_cation_site_A3": 33.31, "density_g_per_cm3": 9.101, "by_element": {"Sc": {"coordination": 6.2, "bond_A": 2.137, "bader_charge_e": 2.12, "mean_born_charge_e": 3.91, "shift_against_O_pm_per_MV_per_cm": 0.94, "shift_against_O_pm_per_percent_of_strain": -1.3}, "Hf": {"coordination": 6.7, "bond_A": 2.127, "bader_charge_e": 2.73, "mean_born_charge_e": 5.19, "shift_against_O_pm_per_MV_per_cm": 0.72, "shift_against_O_pm_per_percent_of_strain": -0.93}, "Zr": {"coordination": 6.7, "bond_A": 2.145, "bader_charge_e": 2.69, "mean_born_charge_e": 5.3, "shift_against_O_pm_per_MV_per_cm": 0.8, "shift_against_O_pm_per_percent_of_strain": -1.03}, "O": {"coordination": 3.4, "bond_A": 2.131, "bader_charge_e": -1.36, "mean_born_charge_e": -2.61}}, "largest_shear_stress_that_the_held_shape_leaves_GPa": 0.7, "anions'_mean_polar_shift_A": 0.273, "vacancies'_and_guest_anions'_sites": [{"what": "anion vacancy", "bonded_sites": ["Hf", "Hf", "Sc"], "nearest_dopant_A": 2.0}], "effective_polar_frequency_per_cm": 310, "ions'_part_of_the_permittivity_33": {"linear": 18.2, "between fields of ±1 MV/cm": 18.2}, "with_the_ions_clamped": {"e33_C_per_m2": 0.6, "C33_GPa": 442}, "ions'_part_of_e33_C_per_m2": {"linear": -1.87, "between strains of ±0.5%": -1.88}}}, "tetragonal (P4₂/nmc)": {"mean_static_permittivity": {"r²SCAN+rVV10": 60.7, "r²SCAN": 79.5, "PBEsol": 66.3, "LDA": 44.5, "HSE06": 104.0}, "static_permittivity's_principal_values": {"r²SCAN+rVV10": [18.6, 67.9, 95.8], "r²SCAN": [18.9, 82.6, 137.0], "PBEsol": [19.9, 75.3, 103.6], "LDA": [20.0, 54.4, 59.3], "HSE06": [19.6, 77.9, 214.4]}, "mean_optical_permittivity": {"r²SCAN+rVV10": 4.82, "r²SCAN": 4.79, "PBEsol": 5.25, "LDA": 5.29, "HSE06": 4.5}, "Hill_bulk_and_shear_moduli_GPa": {"r²SCAN+rVV10": [191, 59]}, "gap_eV": {"r²SCAN+rVV10": 4.66, "r²SCAN": 4.7, "PBEsol": 4.19, "LDA": 4.17, "HSE06": 5.82}, "lattice_constants_A": {"r²SCAN+rVV10": [5.154, 5.054, 5.055], "r²SCAN": [5.181, 5.068, 5.069], "PBEsol": [5.144, 5.05, 5.05], "LDA": [5.08, 5.008, 5.008], "HSE06": [5.165, 5.063, 5.063]}, "share_of_Hf_and_Zr_with_eight_bonds_of_those_that_vacancies_allow": {"r²SCAN+rVV10": 1.0, "r²SCAN": 0.99, "PBEsol": 1.0, "LDA": 1.0, "HSE06": 1.0}, "what_explains_them_in_r²SCAN+rVV10": {"volume_per_cation_site_A3": 32.92, "density_g_per_cm3": 9.208, "by_element": {"Sc": {"coordination": 6.3, "bond_A": 2.146, "bader_charge_e": 2.12, "mean_born_charge_e": 3.94, "shift_against_O_pm_per_MV_per_cm": 3.99}, "Hf": {"coordination": 6.7, "bond_A": 2.139, "bader_charge_e": 2.74, "mean_born_charge_e": 5.27, "shift_against_O_pm_per_MV_per_cm": 3.2}, "Zr": {"coordination": 6.8, "bond_A": 2.163, "bader_charge_e": 2.7, "mean_born_charge_e": 5.39, "shift_against_O_pm_per_MV_per_cm": 3.23}, "O": {"coordination": 3.4, "bond_A": 2.145, "bader_charge_e": -1.37, "mean_born_charge_e": -2.65}}, "largest_shear_stress_that_the_held_shape_leaves_GPa": 0.5, "anions'_mean_tetragonal_shift_along_a_b_c_A": [0.24, 0.0, 0.01], "vacancies'_and_guest_anions'_sites": [{"what": "anion vacancy", "bonded_sites": ["Hf", "Hf", "Hf", "Sc"], "nearest_dopant_A": 2.1}], "effective_polar_frequency_per_cm": 172, "ions'_part_of_the_permittivity_33": {"linear": 81.7, "between fields of ±1 MV/cm": 79.7}}}, "monoclinic (P2₁/c)": {"mean_static_permittivity": {"r²SCAN+rVV10": 17.6, "r²SCAN": 17.9, "PBEsol": 18.5, "LDA": 17.6, "HSE06": 17.3}, "static_permittivity's_principal_values": {"r²SCAN+rVV10": [14.7, 18.3, 19.7], "r²SCAN": [15.1, 18.6, 20.1], "PBEsol": [15.5, 19.2, 20.9], "LDA": [14.7, 18.3, 20.0], "HSE06": [14.8, 17.8, 19.2]}, "mean_optical_permittivity": {"r²SCAN+rVV10": 4.61, "r²SCAN": 4.58, "PBEsol": 4.99, "LDA": 5.01, "HSE06": 4.28}, "Hill_bulk_and_shear_moduli_GPa": {"r²SCAN+rVV10": [192, 98]}, "gap_eV": {"r²SCAN+rVV10": 3.97, "r²SCAN": 4.03, "PBEsol": 3.58, "LDA": 3.52, "HSE06": 5.2}, "lattice_constants_A": {"r²SCAN+rVV10": [5.271, 5.108, 5.184], "r²SCAN": [5.301, 5.13, 5.183], "PBEsol": [5.277, 5.112, 5.175], "LDA": [5.222, 5.064, 5.141], "HSE06": [5.303, 5.138, 5.174]}, "what_explains_them_in_r²SCAN+rVV10": {"angles_deg": [90.0, 90.0, 99.3], "volume_per_cation_site_A3": 34.43, "density_g_per_cm3": 8.803, "by_element": {"Sc": {"coordination": 6.1, "bond_A": 2.126, "bader_charge_e": 2.11, "mean_born_charge_e": 3.87, "shift_against_O_pm_per_MV_per_cm": 0.53}, "Hf": {"coordination": 6.7, "bond_A": 2.126, "bader_charge_e": 2.72, "mean_born_charge_e": 5.13, "shift_against_O_pm_per_MV_per_cm": 0.5}, "Zr": {"coordination": 6.5, "bond_A": 2.129, "bader_charge_e": 2.68, "mean_born_charge_e": 5.19, "shift_against_O_pm_per_MV_per_cm": 0.53}, "O": {"coordination": 3.4, "bond_A": 2.128, "bader_charge_e": -1.36, "mean_born_charge_e": -2.57}}, "largest_shear_stress_that_the_held_shape_leaves_GPa": 0.5, "vacancies'_and_guest_anions'_sites": [{"what": "anion vacancy", "bonded_sites": ["Hf", "Sc", "Zr"], "nearest_dopant_A": 2.1}], "effective_polar_frequency_per_cm": 348, "ions'_part_of_the_permittivity_33": {"linear": 13.5, "between fields of ±1 MV/cm": 13.6}}}}, "changes": {"from": "Hf0.75Zr0.25O2, stress-free", "the polar phase's mean static permittivity": {"r²SCAN+rVV10": -0.2, "r²SCAN": -0.3, "PBEsol": -0.2, "LDA": -0.2, "HSE06": -0.2, "methods_agree_on_the_sign": "too close to tell"}, "the polar phase's e33, in C/m²": {"r²SCAN+rVV10": 0.18, "r²SCAN": 0.17, "PBEsol": 0.17, "LDA": 0.17, "HSE06": 0.17, "methods_agree_on_the_sign": "yes"}, "the polar phase's d33 with its plane clamped, in pm/V": {"r²SCAN+rVV10": 0.43, "r²SCAN": 0.41, "PBEsol": 0.41, "LDA": 0.44, "HSE06": 0.39, "methods_agree_on_the_sign": "yes"}, "the tetragonal phase's mean static permittivity": {"r²SCAN+rVV10": -8.2, "r²SCAN": -16.8, "PBEsol": -6.6, "LDA": -6.1, "HSE06": 32.9, "methods_agree_on_the_sign": "no"}, "the monoclinic phase's mean static permittivity": {"r²SCAN+rVV10": -0.3, "r²SCAN": -0.3, "PBEsol": -0.3, "LDA": -0.4, "HSE06": -0.2, "methods_agree_on_the_sign": "too close to tell"}}, "r²SCAN+rVV10_structure_of_the_polar_phase": {"cell_A": [[10.464, 0.0, 0.0], [0.0, 10.057, 0.0], [0.0, 0.0, 10.128]], "fractional_positions": {"Sc": "0.9847 0.9944 0.9982; 0.7758 0.4708 0.7392", "Hf": "0.9833 0.9902 0.5029; 0.0173 0.7602 0.2505; 0.9835 0.4915 0.4980; 0.0174 0.2558 0.7510; 0.7690 0.9940 0.2536; 0.7416 0.7688 0.0182; 0.7347 0.7567 0.5003; 0.7663 0.4920 0.2514; 0.7341 0.2571 0.4981; 0.4835 0.9917 0.9965; 0.4988 0.7648 0.7401; 0.5147 0.7588 0.2495; 0.4871 0.4917 0.0022; 0.4863 0.4890 0.5022; 0.5179 0.2605 0.7517; 0.5157 0.2595 0.2490; 0.2605 0.9936 0.7499; 0.2658 0.9910 0.2479; 0.2321 0.7603 0.0014; 0.2306 0.7582 0.4985; 0.2672 0.4914 0.2502; 0.2329 0.2594 0.0018; 0.2331 0.2588 0.4991", "Zr": "0.0136 0.7578 0.7544; 0.9817 0.4924 0.9982; 0.0169 0.2570 0.2476; 0.7666 0.9890 0.7506; 0.7362 0.2579 0.0016; 0.4838 0.9955 0.4971; 0.2671 0.4900 0.7509", "O": "0.8613 0.8516 0.8781; 0.8812 0.8517 0.6261; 0.8679 0.8548 0.3779; 0.8817 0.8558 0.1314; 0.9150 0.5948 0.8230; 0.8182 0.5877 0.5655; 0.9345 0.5899 0.3183; 0.8139 0.5919 0.0714; 0.8729 0.3460 0.8737; 0.8855 0.3497 0.6219; 0.8655 0.3559 0.3743; 0.8832 0.3598 0.1252; 0.9343 0.0853 0.8113; 0.8137 0.0859 0.5668; 0.9343 0.0900 0.3238; 0.8171 0.0919 0.0754; 0.6164 0.8613 0.8743; 0.6290 0.8921 0.6257; 0.6166 0.8925 0.3749; 0.6329 0.9014 0.1266; 0.5742 0.6533 0.5844; 0.6831 0.6611 0.3205; 0.5722 0.6603 0.0697; 0.6207 0.3990 0.8742; 0.6333 0.3885 0.6231; 0.6168 0.3952 0.3747; 0.6330 0.3947 0.1265; 0.6797 0.1538 0.8240; 0.5661 0.1600 0.5706; 0.6818 0.1605 0.3201; 0.5637 0.1608 0.0681; 0.3611 0.8568 0.8717; 0.3767 0.8582 0.6204; 0.3651 0.8542 0.3716; 0.3860 0.8557 0.1213; 0.4449 0.5927 0.8229; 0.3227 0.5949 0.5739; 0.4351 0.5909 0.3233; 0.3194 0.5919 0.0713; 0.3703 0.3555 0.8758; 0.3846 0.3551 0.6251; 0.3678 0.3560 0.3759; 0.3831 0.3556 0.1257; 0.4365 0.0848 0.8152; 0.3144 0.0910 0.5689; 0.4338 0.0900 0.3168; 0.3182 0.0881 0.0660; 0.1161 0.8936 0.8752; 0.1309 0.8943 0.6251; 0.1164 0.8955 0.3762; 0.1361 0.8915 0.1280; 0.1820 0.6566 0.8226; 0.0683 0.6578 0.5711; 0.1834 0.6592 0.3207; 0.0649 0.6616 0.0691; 0.1181 0.3953 0.8746; 0.1345 0.3947 0.6247; 0.1177 0.3947 0.3742; 0.1353 0.3975 0.1247; 0.1858 0.1627 0.8199; 0.0669 0.1596 0.5688; 0.1860 0.1602 0.3187; 0.0691 0.1625 0.0691"}}, "notes_on_the_results": {"doubts": ["The methods disagree widely on the tetragonal phase's mean static permittivity: from 44.5 to 104.0."]}, "run_times": ["one phase's search with PET-MAD, and its r²SCAN+rVV10 relaxations in our DFT code, 6 runs (95 atoms): 583 to 1,924 s each on 8 vCPUs (AMD EPYC, Intel Xeon).", "r²SCAN+rVV10 relaxations and responses to fields and strains, for 3 phases, in our DFT code (95 atoms): 6,583 s on 16 vCPUs (Intel Xeon Platinum 8488C).", "the phases relaxed again in r²SCAN, in our DFT code, with steps from PET-MAD (95 atoms): 311 s on 8 vCPUs (Intel Xeon).", "r²SCAN relaxations and responses to fields and strains, for 3 phases, in our DFT code (95 atoms): 3,457 s on 16 vCPUs (Intel Xeon).", "the phases relaxed again in PBEsol, in our DFT code, with steps from PET-MAD (95 atoms): 97 s on 8 vCPUs (AMD EPYC).", "PBEsol relaxations and responses to fields and strains, for 3 phases, in our DFT code (95 atoms): 2,084 s on 16 vCPUs (Intel Xeon 6975P-C).", "the phases relaxed again in LDA, in our DFT code, with steps from PET-MAD (95 atoms): 180 s on 8 vCPUs (Intel Xeon).", "LDA relaxations and responses to fields and strains, for 3 phases, in our DFT code (95 atoms): 2,569 s on 16 vCPUs (Intel Xeon 6975P-C).", "HSE06 relaxations and responses to fields and strains, for 3 phases, in our DFT code (95 atoms): 17,314 s on 16 vCPUs (AMD EPYC)."]}